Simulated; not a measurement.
{"property": "binding energies and charge levels of a defect pair", "host": "zinc-blende InP", "formula": "InP", "space_group": "F-43m", "defect": "Zn on a site of In next to an interstitial H", "symbol": "Zn_In–H_i", "method": "The defects' values and the gaps are calculated by DFT, and not measured. The main ones are the hybrid HSE06's, with r²SCAN's beside them where those were obtained. The program is the DFT code, a plane-wave PAW code, at 420 eV, with one mean-value k-point in each supercell. In every functional the cell is held at r²SCAN's lattice, and the host's sites and the distances between them are r²SCAN's. At each charge r²SCAN relaxed many starts in the small cell (sites, bonds made or broken, spins and random moves), and the best of those in the main cell. HSE06 then relaxed the best few at the charges that might be stable, with further starts where a carrier might settle on one atom. In the main cell the lowest states' energies add r²SCAN's change from that k-point to a 2×2×2 mesh. Charged cells have Kumagai and Oba's correction (Phys. Rev. B 89, 195205), by our own code, with the static permittivity. Band edges are the perfect crystal's in the same functional, a hybrid's from a coarse mesh plus r²SCAN's change to a fine one, and they aren't shifted to the measured gap. As a check of the size, r²SCAN's lowest structures were relaxed again in the large cell. There is no spin–orbit coupling, dispersion term or vibrational energy. Each run's spin is collinear and fixed. Open shells with no net spin were tried only on dangling bonds in a covalent crystal, or where some moments had turned over by themselves. Holes on separate anions were mostly tried only with parallel spins, so their net spin is undecided.", "known_error": "Against 60 measured levels of pairs, most of them in Si and none a deep one in an oxide, this method's HSE06 missed by 0.09 eV on average and by at most 0.42, so close levels or spins may be in the wrong order, and 14 of the 60 came out metastable or at or beyond a band's edge. Against 18 measured binding energies HSE06 missed by 0.21 eV on average and by at most 0.74, nearly always binding too strongly. Other functionals' values weren't checked against measurements. Levels in wide-gap oxides and nitrides are probably less sure, since they move with the share of exact exchange. The large cell moved about 95% of r²SCAN's levels and bindings by 0.09 eV or less, though it tends to move a layered host's further. Searching 61 defects again, with three times the random moves, found a lower state in HSE06 for 5 of them, by 0.2 to 0.5 eV, and at 7 of 183 stable charges.", "definitions": "The two parts are nearest neighbours of their kinds of site, and an interstitial lies beside its partner or on an atom beside it. A binding energy is the separate parts' energy less the pair's, so it's positive where they attract. At a fixed charge the parts share it in the cheapest way that their counted states allow, which may leave a hole (h⁺) or an electron (e⁻) to the crystal. At a given Fermi level each has its own stable charge, and electrons come and go at that level. A neutral defect is the lowest of its neutral state and its charged ones with their carriers given to the crystal, at the band's edge or self-trapped. Each charge has the lowest sites, shape and spin that were found for it, so a level may join states on unlike sites. Levels are thermodynamic. Stable charges, structures and unlabelled values are HSE06's. A level at or just beyond an edge is of a localised state, and may lie inside the real gap, above all where HSE06's is too narrow. Another functional's values are for the same charges, from its own valence band, and may lie outside its own gap. They're left out where no such state was obtained in it, or its lowest isn't counted. A state isn't counted if a carrier has over 30% of its weight spread on the far half of the atoms, so shallow, hydrogen-like levels are missing, and such a donor or acceptor shows as charged across the gap. Nor is one in which the host breaks down at an extreme charge, by joining its anions with more holes than the parts bring or by further atoms leaving their sites, though most that have a milder charge's shape do count, as do most pairs with v_O at +2. Such states weren't searched in full. A state's energy is its cell's less the perfect cell's, with its electrons exchanged at the valence band's top and no reservoir for its atoms. Its nearest atoms are in Å from its middle. An atom's moment is the spin in its share of the cell, which can be a neighbour's dangling bond's. A small v is a vacancy.", "notes_with_values_in_HSE06_unless_they_name_another_method": [], "band_gap_eV": {"HSE06": 1.35, "r2SCAN": 1.03}, "binding_energies": {"at_fixed_charge": [{"reaction": "Zn_In(-1) + H_i(+1) → Zn_In–H_i(0)", "binding_eV": {"HSE06": 0.87, "r2SCAN": 0.84, "r2SCAN_in_the_large_cell": 0.84}}], "by_fermi_level_in_HSE06": [{"fermi_level": "the valence band's top", "reaction": "Zn_In(-1) + H_i(+1) → Zn_In–H_i(0)", "binding_eV": {"HSE06": 0.87}}, {"fermi_level": "mid-gap", "reaction": "Zn_In(-1) + H_i(+1) → Zn_In–H_i(0)", "binding_eV": {"HSE06": 0.87}}, {"fermi_level": "the conduction band's bottom", "reaction": "Zn_In(-1) + H_i(-1) → Zn_In–H_i(0) + 2 e⁻", "binding_eV": {"HSE06": 0.82}}], "between_neutral_defects_in_HSE06": {"binding_eV": {"HSE06": 2.22}, "with_their_carriers_in_the_crystal": ["Zn_In(-1)", "H_i(+1)"]}}, "stable_charges_in_HSE06": [0], "charge_transition_levels": [], "parts_alone": {"Zn_In": {"stable_charges_in_HSE06": [-1], "charge_transition_levels": []}, "H_i": {"stable_charges_in_HSE06": [1, -1], "charge_transition_levels": [{"transition": "(+1/-1)", "above_valence_band_eV": {"HSE06": 1.33, "r2SCAN": 1.03, "r2SCAN_in_the_large_cell": 1.03}, "below_conduction_band_in_HSE06_eV": 0.03}], "levels_of_metastable_charges_between": [{"transition": "(0/-1)", "above_valence_band_eV": {"HSE06": 1.02, "r2SCAN": 0.75, "r2SCAN_in_the_large_cell": 0.75}, "below_conduction_band_in_HSE06_eV": 0.33}]}}, "states": [{"method": "HSE06, with r²SCAN's change to the finer mesh in its energy", "charge": 0, "stable_for_fermi_levels_eV": [0.0, 1.35], "net_spin_μB": 0, "structure": "One Zn lies 0.63 Å from a 4-fold site of In, with 1 H at 2.10 Å and 3 P at 2.35 Å. One H lies between the sites, with 1 P at 1.42 Å. Those two atoms are 2.10 Å apart.", "energy_eV": {"HSE06": 2267.276}, "of_which_Kumagai_Oba_correction_eV": 0, "nearest_atoms": ["Zn -0.61 0.61 0.61", "H 0.61 -0.61 -0.61", "P 1.42 -1.42 -1.43", "P 1.17 1.70 1.69", "P -1.69 -1.17 1.69", "P -1.69 1.69 -1.17", "In -0.28 -2.78 -2.78", "In 2.78 -2.78 0.28", "In 2.78 0.29 -2.78"], "next_state_found": {"method": "HSE06", "higher_by_eV": {"HSE06": 0.38}, "net_spin_μB": 0, "structure": "One Zn lies 0.55 Å from a 4-fold site of In, with 3 P at 2.35 Å. One H lies between the sites, with 1 P at 1.42 Å. Those two atoms are 4.99 Å apart."}}], "search": {"charges_tried": [-2, -1, 0, 1, 2], "r2SCAN_relaxations_in_the_small_cell": 236, "r2SCAN_relaxations_in_the_main_cell": 18, "HSE06_relaxations": 3}, "host_crystal": {"lattice": "relaxed in r²SCAN", "primitive_cell_Å": ["2.9536 -2.9536 0.0000", "-2.9536 0.0000 -2.9536", "2.9536 2.9536 0.0000"], "atoms_Å": ["In 0.0000 0.0000 0.0000", "P 1.4768 -1.4768 -1.4768"], "static_permittivity_in_r2SCAN_xx_yy_zz": [12.7, 12.7, 12.7], "supercells": {"small": {"atoms": 64, "nearest_image_Å": 11.8}, "main": {"atoms": 216, "nearest_image_Å": 17.7, "matrix": [[-3, -6, -3], [-3, 0, 3], [-3, 0, -3]], "k_point": [0.23, -0.23, -0.25]}, "large": {"atoms": 512, "nearest_image_Å": 23.6}}}, "run_times": ["search of many r²SCAN relaxations, four at a time, in the small cell, 9 runs (64 to 65 atoms): 1,107 to 1,930 s each on 16 vCPUs (AMD EPYC).", "r²SCAN relaxation, in the main cell, 19 runs: 4 to 17 s each on one H100.", "HSE06 band edges, in the primitive cell (2 atoms): 10 s on 32 vCPUs (AMD EPYC).", "r²SCAN band edges, in the primitive cell, 2 runs (2 atoms): 5 to 24 s each on 32 vCPUs (AMD EPYC).", "HSE06 relaxation, in the main cell, 4 runs: 12 to 15 s each on one H100.", "r²SCAN single point, in the main cell on 2×2×2 k-points, 6 runs: 8 to 16 s each on one H100.", "r²SCAN single point, in the main cell: 4 s on one H100.", "r²SCAN relaxation, in the large cell, 2 runs: 12 to 16 s each on one H100."]}